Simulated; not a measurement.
{"material": "amorphous Hf₃₇La₃₁Al₂₅Si₇ oxide", "nominal_atomic_percent": {"Al": 9.19, "Hf": 13.6, "La": 11.4, "O": 63.24, "Si": 2.57}, "how_its_cells_were_made": "The learned potential PET-MAD-S 1.6 cooled 6 melts of about 99 atoms (starting temperature 4400 to 4500 K) at 96 to 99 K/ps, with its pressure corrected to DFT's, to 45% of their starting temperature, and then to 300 K in a few ps. VASP, in r²SCAN+rVV10 without spin, then relaxed each glass's atoms and volume at 0 K. Springs kept the hot anions from pairing. So fast a quench leaves more disorder than a real glass has, and the composition may really crystallise or unmix.", "cell": "Number 3 of 6. One cell's values scatter about the glass's.", "atoms_in_the_cell": {"Al": 9, "Hf": 13, "La": 11, "O": 62, "Si": 3}, "structure": {"method": "A learned potential's quench, last relaxed in r²SCAN+rVV10 by our DFT code.", "cubic_cell_side_angstrom": 11.028, "positions_angstrom": {"Al": [[7.38, 10.94, 4.05], [9.84, 1.8, 4.42], [9.83, 4.98, 4.02], [9.84, 8.19, 1.69], [3.32, 5.87, 10.51], [2.44, 3.18, 7.99], [2.98, 0.32, 8.21], [1.09, 7.89, 10.81], [9.82, 4.52, 6.55]], "Hf": [[4.87, 3.76, 0.77], [7.58, 3.45, 8.05], [7.28, 9.11, 6.25], [1.35, 2.5, 2.18], [10.59, 3.66, 9.83], [5.05, 5.18, 8.27], [6.86, 3.29, 3.57], [6.91, 6.04, 5.4], [1.74, 0.65, 5.54], [7.48, 9.27, 0.78], [5.7, 1.3, 6.63], [3.16, 1.09, 11.0], [8.45, 5.24, 1.34]], "La": [[3.65, 4.12, 4.94], [1.53, 6.19, 2.52], [3.94, 8.46, 5.57], [9.31, 1.39, 0.95], [9.66, 0.69, 7.86], [8.86, 7.16, 8.86], [1.82, 10.0, 2.53], [5.07, 8.97, 9.39], [5.23, 6.82, 2.57], [10.4, 8.48, 5.21], [1.42, 6.16, 7.71]], "O": [[2.62, 8.43, 7.69], [7.12, 0.08, 10.95], [11.01, 8.24, 2.99], [5.22, 6.01, 6.46], [8.03, 4.58, 6.36], [4.15, 9.26, 3.29], [1.72, 6.4, 10.09], [4.07, 4.35, 9.93], [5.6, 8.77, 7.23], [7.65, 1.65, 6.97], [7.34, 8.41, 10.08], [9.66, 3.18, 7.85], [5.57, 2.52, 5.06], [6.38, 5.18, 1.15], [10.28, 5.57, 7.97], [8.11, 1.5, 3.97], [9.98, 3.47, 4.96], [3.19, 6.56, 4.18], [6.99, 5.32, 8.72], [10.47, 7.51, 0.22], [6.53, 10.48, 2.57], [6.25, 10.77, 5.4], [2.15, 8.13, 1.15], [9.31, 9.89, 1.34], [1.85, 4.04, 3.37], [0.07, 8.31, 7.46], [5.45, 8.82, 1.06], [3.66, 5.56, 1.2], [5.49, 2.77, 2.37], [8.18, 7.46, 1.7], [10.25, 5.46, 2.41], [9.13, 4.94, 10.53], [10.6, 5.87, 5.36], [3.05, 2.83, 1.05], [10.63, 1.61, 2.88], [2.07, 2.45, 6.43], [3.19, 4.64, 7.3], [8.55, 9.7, 7.63], [7.56, 2.31, 9.77], [8.24, 7.32, 6.37], [8.51, 9.73, 4.61], [5.17, 1.93, 10.77], [0.18, 3.31, 0.71], [8.07, 5.21, 3.77], [3.72, 0.3, 6.62], [1.66, 9.68, 4.98], [10.7, 0.78, 5.6], [10.25, 1.67, 9.9], [2.17, 1.18, 3.72], [5.81, 0.48, 8.65], [4.34, 6.78, 9.4], [1.31, 10.79, 7.68], [4.03, 11.01, 1.43], [5.66, 4.98, 4.02], [3.38, 10.52, 9.69], [2.86, 1.85, 9.03], [0.94, 9.2, 9.7], [6.24, 7.79, 4.62], [5.57, 3.2, 7.7], [1.21, 4.01, 8.86], [8.24, 3.32, 1.93], [1.47, 0.72, 0.96]], "Si": [[6.4, 1.19, 9.99], [1.25, 9.2, 8.14], [5.01, 10.0, 2.15]]}}, "density": {"method": "The volume that VASP's r²SCAN+rVV10 gave after the learned potential's quench.", "known_error": "It was 4% from the measured density (root mean square) in 45 oxide glasses and dense films.", "g_per_cm3": 6.4}, "thermal_conductivity": {"method": "Calculated by the harmonic theory of Allen and Feldman, in r²SCAN+rVV10 without spin, by our plane-wave PAW DFT code. That relaxed the cell's atoms again at its volume, to 0.003 eV/Å, and found its force constants by perturbation theory, at 500 eV and Γ. They were interpolated to 4×4×4 wavevectors, with the long-ranged forces of the Born charges. A mode's diffusivity sums its couplings to the others by the heat flux, and we gave that sum's delta function a Gaussian's standard deviation of 1.1 meV, which is four spacings of the lower half of the modes. The modes have Bose–Einstein statistics, and the structure is frozen at every temperature. Anharmonicity, the long free paths of sound waves, any electrons' heat and a film's interfaces are left out.", "known_error": "It usually reads low, and it failed its check on films. For about 55 bulk oxide glasses at room temperature, it gave a median 0.8 of the measured value, and 0.65 to 1.1 for eight in ten. About a quarter of those were measured as diffusivities, which we multiplied by our own heat capacities. For 19 oxide and nitride films the median was 0.8 too, but that range was 0.5 to 1.6, and it predicted the changes between one laboratory's films no better than assuming none. In–Zn and In–Ga–Zn oxides read 0.45 to 0.75, and no oxide of Hf or Zr could be checked. Other temperatures are nearly unchecked, and the cold values can be much lower still, as Si₃N₄'s was at 100 K.", "at_300_k_w_per_m_k": 0.702, "along_x_y_and_z_at_300_k_w_per_m_k": [0.691, 0.698, 0.717], "by_temperature_w_per_m_k": {"100 K": 0.364, "150 K": 0.493, "200 K": 0.587, "250 K": 0.654, "300 K": 0.702, "400 K": 0.762, "500 K": 0.796, "600 K": 0.817}}, "dielectric_response": {"method": "Perturbation theory in r²SCAN+rVV10 by our DFT code, on a shifted 2×2×2 mesh, with the ions' part from the harmonic modes at Γ. One soft mode can dominate that part in a cell.", "known_error": "These weren't themselves checked against measurements. In 356 oxide cells both constants were a median 2% above those of a method in VASP, whose static constant erred by about 25% against measured oxides. That one was 1.6 to 1.8 times too high for five of nine films with much La or Zr, and only 0.4 to 0.6 of the four highest measured constants, those of Nb₂O₅, SrTa₂O₆, LaLuO₃ and a bismuth borate.", "electronic_dielectric_constant": 3.72, "static_dielectric_constant": 18.5, "mean_born_charges_e": {"Al": 2.76, "Hf": 4.76, "La": 4.15, "O": -2.3, "Si": 3.3}}, "run_times": ["r²SCAN+rVV10 relaxation, perturbation theory with a field and Allen–Feldman sums in our DFT code (98 atoms): 727 s on 16 vCPUs (AMD EPYC)."]}